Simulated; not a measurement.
{"formula": "EuCu", "space_group": "Pm-3m", "property": "relaxed structure and formation energy", "method": {"name": "r²SCAN", "program": "dft", "known_error": "On alloys and other crystals with few anions or none in our tests, it missed measured formation enthalpies by 0.05 eV per atom and volumes by 1.5% on average. Its competing phases and elements may have used any of our builds. Put on one zero, their energies agreed within 0.13 meV per atom in nine of ten, but about one magnetic run in fifty ended in another state."}, "notes": ["A learned potential took the relaxation's first steps, and DFT finished it. No distortion of lower symmetry was looked for, except any that an order of spins or orbitals brings, so the crystal may be unstable against one.", "The hull is built from a list of measured and predicted phases of these elements, in the same method. Most of those were relaxed by a learned potential and then loosely by DFT, which in a few left the potential's cell as it was.", "In our tests the cohesive energies of 22 transition metals missed by 0.4 eV per atom on average, and a compound carries its elements' errors in proportion.", "The states at the Fermi level are averaged over about 0.1 eV.", "The formation energy is relative to distorted bcc Eu (antiferromagnetic in r²SCAN) and fcc Cu.", "A real form can lie above another if it is made at high pressure or temperature. DFT can also misrank two forms, as r²SCAN puts rutile above anatase, and hcp Co above bcc.", "r²SCAN puts Eu's filled 4f levels too high, which narrows the gap of a compound of divalent Eu or closes it, and its volume can be 5% too small.", "r²SCAN can choose the wrong magnetic order in a metal."], "values": {"formation_energy_eV_per_atom": -0.04, "energy_above_hull_meV_per_atom": 77, "cohesive_energy_eV_per_atom": 3.08, "band_gap_eV": 0.0, "states_at_fermi_level_per_eV_per_atom": 1.03, "unenhanced_sommerfeld_coefficient_mJ_per_K2_per_mol_of_atoms": 2.42, "density_g_per_cm3": 7.64, "volume_Å3_per_atom": 23.41, "magnetic_order": "ferromagnetic", "kind_of_order_is_decided_in_this_method": true, "net_moment_μB_per_formula_unit": 7.35, "dimensions_of_bonding": 3, "is_polar": false, "nearest_neighbours_Å": {"Eu–Cu": 3.12}, "neighbours": {"Eu": "8 Cu at 3.12 Å and 6 Eu at 3.60 Å", "Cu": "8 Eu at 3.12 Å [cube]"}, "shortest_distances_of_other_pairs_Å": {"Cu–Cu": 3.6}, "lowest_mixture_of_other_formulas": [{"formula": "Eu5Cu6", "space_group": "Cmmm", "share_of_atoms": 0.786, "formation_energy_eV_per_atom": -0.106, "structure_is_by_analogy": true}, {"formula": "Eu2Cu", "space_group": "Pnma", "share_of_atoms": 0.214, "formation_energy_eV_per_atom": -0.088, "structure_is_from": "the Materials Project"}], "energy_above_that_mixture_meV_per_atom": 63}, "structure": {"cell": {"a": 3.604}, "sites": [["Eu", "1a", 0, 0, 0], ["Cu", "1b", 0.5, 0.5, 0.5]], "relaxed_in": "r²SCAN", "before_relaxation": {"source": "a calculated one from the Materials Project", "space_group": "Pm-3m", "cell": {"a": 3.627}, "sites": [["Eu", "1a", 0, 0, 0], ["Cu", "1b", 0.5, 0.5, 0.5]]}}, "notes_on_the_results": {"notes": ["The crystal lies 77 meV per atom above another structure of this formula, one from the Materials Project in space group Pnma. That structure has a formation energy of −0.117 eV per atom and 24.8 Å³ per atom, and is listed with 8 atoms in its primitive cell. On its own mesh of k-points, that structure's gap is zero in r²SCAN.", "The relaxed crystal is itself among the listed phases, one from the Materials Project, and the Materials Project or the COD lists a sample in its space group."]}, "run_times": {"relaxation_and_ground_state": ["r²SCAN single point, 6 runs (spin-polarised): from 6 s (2 atoms, 256 k-points) to 18 s (4 atoms, 1,024 k-points, light settings) on 4 vCPUs (AMD EPYC), summing to 63 s.", "r²SCAN single point, 2 runs (8 atoms, spin-polarised): 16 s (512 k-points, light settings) and 42 s (1,728 k-points) on 16 vCPUs (AMD EPYC).", "r²SCAN relaxation, 3 runs (spin-polarised): from 14 s (2 atoms, 2,048 k-points, 4 steps) to 20 s (4 atoms, 384 k-points, 5 steps) on 4 vCPUs (AMD EPYC), summing to 54 s.", "r²SCAN relaxation, 3 runs (spin-polarised): from 8 s (2 atoms, 6,912 k-points, 2 steps) to 71 s (8 atoms, 1,728 k-points, 5 steps) on 16 vCPUs (AMD EPYC), summing to 1.7 min.", "r²SCAN single point with band energies (2 atoms, 6,912 k-points, bands at 176 k-points, spin-polarised): 20 s on 4 vCPUs (AMD EPYC).", "Together these used 52 vCPU-minutes."]}}